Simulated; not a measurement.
{"material": "amorphous Al₅₁Hf₄₉ oxide", "family": "amorphous high-κ oxides", "design": {"base": "Al", "second": "Hf", "second_percent": 49, "third": null, "third_percent": 0, "fourth": null, "fourth_percent": 0, "nitrogen": 0}, "nominal_atomic_percent": {"Al": 18.58, "Hf": 17.85, "O": 63.57}, "method": "One cell of this glass, which learned potentials quenched from the melt and DFT then relaxed. One cell's values scatter about the glass's. Springs kept the hot anions from pairing. So fast a quench leaves more disorder than a real glass has, and the composition may really crystallise or unmix. VASP then calculated the cells in r²SCAN+rVV10 at one k-point, without spin. A learned potential proposes how the ions follow a strain or a field, and directions in which it slides are pinned. That can leave one cell's modulus a fifth too high. The moduli are Voigt's averages, an upper bound. Neighbours are counted within 1.32 times the cation's usual distance to its three nearest anions, and their means are over the cations. The mean bond length averages each kind of bond's median. The formation energy is from the elements' crystals and molecules, with no correction. The electrons' responses are plain r²SCAN's. The spectrum is of independent electrons on a finer mesh, with the empty bands raised by HSE06's shift. Tauc's line is fitted where α is 30,000 to 200,000 per cm, and no gap is given where it ends well below the cells' lowest transitions. The index is at 633 nm, from ε∞ in a finite field, with that spectrum's dispersion.", "check_against_measurements": {"summary": "Against measurements on dense films and bulk glasses of oxides and oxynitrides, this method's mean error, and its root-mean-square error in a change, were: density 1% low and 5% (45 cases); Young's modulus 18% low and 21% (29 cases); index 1% high and 3% (34 cases); dielectric constant κ 3% low and 37% (76 cases); Tauc gap 13% low and 23% (31 cases, and 1 with no value). Over amorphous materials of all sorts, they were 1% high and 2% for 50 bond lengths, and 1% high and 13% for 53 coordination numbers. No formation energy or thermal conductivity was compared.", "properties": {"density": {"bar": "met", "least_change_taken_as_resolved": "12%"}, "Young's modulus": {"bar": "missed, with an error in a change of 21% (23% among films), against a bar of 11% and 64% for predicting no change", "least_change_taken_as_resolved": "26%"}, "refractive index": {"bar": "missed, with an error in a change of 4.1% among films, against a bar of 3.5% and 19% for predicting no change", "least_change_taken_as_resolved": "7%"}, "dielectric constant κ": {"bar": "missed, with an error in a change of 37% (45% among films), against a bar of 15% and 90% for predicting no change", "least_change_taken_as_resolved": "57%"}, "Tauc gap": {"bar": "missed, with an error in a change of 23%, against a bar of 9% and 39% for predicting no change", "least_change_taken_as_resolved": "26%"}, "mean bond length": {"bar": "missed, with an error in a change of 2.7% among films, against a bar of 2% and 22% for predicting no change", "least_change_taken_as_resolved": "4%"}, "mean coordination number": {"bar": "missed, with an error in a change of 13% (15% among films), against a bar of 10% and 69% for predicting no change", "least_change_taken_as_resolved": "17%"}}}, "atoms_in_the_cell": {"Al": 18, "Hf": 17, "O": 61}, "density_g_per_cm3": 6.914, "youngs_modulus_gpa": 150.852, "mean_coordination": 5.543, "mean_bond_length_angstrom": 1.982, "formation_energy_ev_per_atom": -3.487, "bulk_modulus_gpa": 149.605, "shear_modulus_gpa": 56.629, "failures": [], "structure_from_the_learned_potential": {"cubic_cell_side_angstrom": 10.275, "positions_angstrom": {"Al": [[5.252, 9.373, 4.69], [1.011, 0.976, 4.267], [5.019, 2.333, 6.772], [0.849, 10.091, 9.576], [2.379, 3.559, 2.773], [4.816, 3.116, 9.855], [5.006, 8.568, 1.852], [1.136, 6.214, 2.29], [9.165, 1.79, 9.054], [3.796, 0.304, 0.036], [0.532, 3.952, 4.659], [6.482, 1.144, 3.045], [3.513, 0.624, 3.067], [4.088, 10.12, 7.408], [8.971, 6.269, 0.136], [8.367, 9.374, 4.415], [1.203, 1.671, 1.158], [7.164, 10.006, 7.616]], "Hf": [[1.58, 4.386, 9.737], [1.459, 2.401, 7.262], [2.858, 7.84, 4.882], [2.507, 7.664, 9.651], [6.316, 7.355, 9.418], [4.322, 5.623, 1.167], [0.037, 9.343, 6.711], [5.488, 4.296, 4.422], [0.433, 8.98, 2.488], [7.648, 9.866, 0.756], [0.273, 6.203, 7.26], [7.463, 6.924, 6.066], [7.415, 4.199, 7.939], [4.002, 5.219, 7.34], [7.882, 6.888, 2.707], [8.434, 2.109, 5.518], [7.468, 3.456, 1.343]], "O": [[5.814, 4.195, 0.625], [8.443, 10.175, 6.401], [2.385, 10.112, 4.181], [1.714, 7.594, 3.201], [0.394, 0.664, 8.032], [0.243, 1.515, 5.778], [8.356, 5.233, 1.589], [2.736, 3.732, 8.126], [1.105, 3.441, 1.265], [4.577, 6.281, 9.206], [5.698, 0.643, 7.165], [3.636, 6.221, 5.674], [1.266, 8.875, 0.643], [5.398, 3.464, 8.204], [3.946, 4.632, 2.945], [8.663, 5.324, 6.76], [9.178, 3.47, 4.339], [1.281, 4.947, 3.422], [4.186, 3.669, 5.861], [8.652, 9.013, 2.534], [6.753, 5.838, 4.218], [7.576, 5.749, 9.282], [8.144, 7.859, 0.212], [7.788, 0.793, 4.167], [3.806, 7.58, 0.95], [4.443, 8.246, 3.599], [3.84, 9.944, 1.652], [1.01, 8.62, 8.497], [6.645, 8.276, 7.692], [6.301, 3.002, 3.122], [9.927, 6.963, 1.77], [6.064, 5.619, 6.907], [2.219, 6.159, 8.255], [4.986, 0.787, 4.08], [7.519, 1.454, 1.571], [3.641, 9.331, 8.939], [2.16, 0.969, 10.078], [0.572, 0.76, 2.549], [7.927, 0.32, 9.082], [8.748, 7.38, 4.462], [9.934, 0.861, 0.213], [4.995, 1.458, 10.008], [1.719, 2.677, 4.234], [5.896, 9.075, 0.087], [4.097, 9.045, 6.044], [9.148, 7.739, 7.124], [8.525, 2.512, 7.482], [6.793, 8.698, 5.054], [1.214, 7.668, 6.08], [10.25, 5.764, 9.304], [10.196, 9.603, 4.57], [6.316, 9.694, 2.42], [8.1, 3.149, 9.764], [6.569, 3.004, 5.861], [0.849, 4.378, 6.344], [0.408, 2.972, 8.9], [2.942, 1.995, 2.161], [3.46, 4.021, 0.208], [2.065, 5.978, 0.806], [3.295, 1.389, 7.066], [6.03, 6.871, 1.692]]}}, "structure_relaxed_by_dft": {"cubic_cell_side_angstrom": 10.259, "positions_angstrom": {"Al": [[5.249, 9.353, 4.671], [1.01, 0.978, 4.262], [5.008, 2.322, 6.766], [0.852, 10.063, 9.557], [2.382, 3.561, 2.772], [4.807, 3.112, 9.848], [5.003, 8.559, 1.835], [1.13, 6.207, 2.281], [9.135, 1.801, 9.056], [3.803, 0.289, 0.025], [0.528, 3.949, 4.656], [6.475, 1.15, 3.04], [3.506, 0.629, 3.061], [4.086, 10.093, 7.389], [8.949, 6.272, 0.138], [8.362, 9.365, 4.42], [1.216, 1.663, 1.159], [7.156, 9.984, 7.598]], "Hf": [[1.571, 4.363, 9.725], [1.454, 2.392, 7.25], [2.87, 7.801, 4.866], [2.489, 7.635, 9.64], [6.293, 7.348, 9.424], [4.318, 5.613, 1.16], [0.043, 9.317, 6.697], [5.466, 4.313, 4.445], [0.438, 8.968, 2.496], [7.646, 9.865, 0.753], [0.273, 6.205, 7.262], [7.447, 6.909, 6.06], [7.405, 4.189, 7.936], [3.988, 5.195, 7.338], [7.869, 6.898, 2.713], [8.415, 2.114, 5.506], [7.46, 3.462, 1.373]], "O": [[5.809, 4.187, 0.632], [8.433, 10.158, 6.379], [2.382, 10.094, 4.174], [1.719, 7.576, 3.197], [0.432, 0.642, 7.999], [0.226, 1.545, 5.757], [8.331, 5.247, 1.591], [2.733, 3.704, 8.129], [1.086, 3.432, 1.265], [4.567, 6.245, 9.195], [5.692, 0.639, 7.144], [3.656, 6.18, 5.637], [1.282, 8.869, 0.649], [5.38, 3.466, 8.194], [3.937, 4.635, 2.95], [8.647, 5.316, 6.762], [9.153, 3.48, 4.316], [1.269, 4.937, 3.407], [4.167, 3.646, 5.86], [8.645, 9.009, 2.532], [6.736, 5.853, 4.209], [7.558, 5.75, 9.275], [8.133, 7.867, 0.202], [7.784, 0.796, 4.156], [3.803, 7.573, 0.938], [4.445, 8.225, 3.579], [3.84, 9.938, 1.649], [0.973, 8.566, 8.5], [6.631, 8.261, 7.683], [6.28, 3.009, 3.13], [9.913, 6.967, 1.763], [6.048, 5.596, 6.877], [2.214, 6.134, 8.232], [4.979, 0.782, 4.074], [7.517, 1.46, 1.574], [3.617, 9.307, 8.915], [2.163, 0.96, 10.062], [0.571, 0.764, 2.544], [7.912, 0.328, 9.06], [8.759, 7.379, 4.466], [9.915, 0.844, 0.205], [4.996, 1.45, 9.976], [1.719, 2.678, 4.231], [5.878, 9.083, 0.082], [4.096, 9.017, 6.027], [9.13, 7.729, 7.118], [8.513, 2.504, 7.476], [6.787, 8.677, 5.036], [1.235, 7.671, 6.078], [10.236, 5.755, 9.303], [10.191, 9.598, 4.564], [6.315, 9.679, 2.417], [8.079, 3.153, 9.764], [6.557, 3.01, 5.859], [0.853, 4.386, 6.338], [0.395, 2.955, 8.887], [2.938, 1.999, 2.155], [3.447, 4.002, 0.225], [2.061, 5.965, 0.804], [3.288, 1.373, 7.047], [6.028, 6.871, 1.656]]}}, "run_times": ["melt and quench on the learned potential PET-MAD-S 1.6 (with VASP's single points, to correct its pressure), 4 runs (96 to 99 atoms): 5,983 to 6,423 s each on 4 vCPUs (AMD EPYC).", "r²SCAN+rVV10 relaxation in VASP, 6 runs (96 to 99 atoms): 186 to 414 s each on 16 vCPUs (AMD EPYC, Intel Xeon).", "r²SCAN response to a field in VASP, 4 runs (96 to 99 atoms): 713 to 1,411 s each on 16 vCPUs (AMD EPYC, Intel Xeon).", "r²SCAN+rVV10 force constants in VASP, 4 runs (96 to 99 atoms): 509 to 709 s each on 16 vCPUs (AMD EPYC, Intel Xeon).", "r²SCAN+rVV10 elastic constants in VASP, 6 runs (96 to 99 atoms): 682 to 1,381 s each on 16 vCPUs (AMD EPYC, Intel Xeon).", "HSE06 levels in VASP, 4 runs (96 to 99 atoms): 112 to 274 s each on 16 vCPUs (AMD EPYC, Intel Xeon).", "r²SCAN optical spectrum in VASP, 4 runs (96 to 99 atoms): 355 to 711 s each on 16 vCPUs (AMD EPYC, Intel Xeon).", "melt and quench on the learned potential PET-MAD-S 1.6, 2 runs (96 atoms): 3,528 to 3,591 s each on 4 vCPUs (Intel Xeon)."]}